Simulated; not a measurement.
{"formula": "K3FeAs2O6", "space_group": "P-3m1", "property": "band gap", "method": {"name": "HSE06, without phonons or spin–orbit coupling", "program": "dft", "known_error": "In our tests on 44 magnetic insulators of 3d metals, HSE06 missed the measured gap, mostly an edge of absorption, by 0.7 eV on average, and was usually too wide."}, "notes": ["Whether the gap is direct is judged in the zone of the magnetic cell, which is twice as large as the crystal's primitive cell and folds its bands.", "Excitations within a partly filled d shell can absorb light far below this gap.", "The remaining notes are on the crystal's structure and ground state.", "r²SCAN+U can choose the wrong magnetic order, or give one to a crystal that really has none."], "structure": {"cell": {"a": 5.609, "c": 6.875}, "sites": [["K", "1a", 0, 0, 0], ["K", "2d", "1/3", "2/3", 0.3324], ["Fe", "1b", 0, 0, 0.5], ["As", "2d", "1/3", "2/3", 0.7884], ["O", "6i", 0.1702, 0.8298, 0.6772]], "relaxed_in": "r²SCAN+U (U = 2.5 eV on Fe)", "starting_structure": "a calculated one from the Alexandria database"}, "values": {"band_gap_eV": 2.59, "gap_type": "indirect, but nearly direct", "least_direct_gap_eV": 2.6, "sizes_of_the_largest_moments_within_atomic_spheres_μB": {"Fe": 4.09}}, "ground_state": {"method": "r²SCAN+U", "program": "dft", "energy_above_hull_meV_per_atom": 32, "band_gap_eV": 1.8, "magnetic_order": "antiferromagnetic"}, "run_times": {"this_property": ["HSE06 single point with band energies (24 atoms, 18 k-points, bands at 7 k-points, spin-polarised): 53 s on 16 vCPUs (AMD EPYC)."]}}